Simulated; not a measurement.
{"formula": "Co2VTe3", "space_group": "P2_1/m", "property": "magnetic moments under pressure", "method": {"name": "r²SCAN+rVV10, from cells of slightly less and more volume with the shape and atoms relaxed, at 0 K", "program": "dft", "known_error": "In our tests of r²SCAN on three strongly magnetic metals, the net moment's fall with pressure was within 12% of the measured one in two of them, but three times too small in YFe₂, and in 29 crystals whose d ln m/d ln V was 1 or more, another meta-GGA found no magnetic order in half, and typically differed by a factor of two in the rest."}, "notes": ["Its molecules, chains or layers are only weakly bound to one another, so the modulus, and any slope per GPa, is rough.", "The values leave out spin–orbit coupling.", "The remaining notes are on the crystal's structure and ground state.", "r²SCAN+rVV10 can give a metal moments that are too large, or that the real one lacks, and can choose the wrong order.", "r²SCAN puts the magnetic metals Cr, Fe and Co too low in energy beside many of their compounds, so this crystal's energy above the hull may be too high."], "caution": "Some of these results are doubtful; see the notes after them.", "structure": {"cell": {"a": 7.507, "b": 3.736, "c": 10.211, "beta": 109.07}, "sites": [["Co", "2e", 0.0294, 0.25, 0.4309], ["Co", "2e", 0.5836, 0.25, 0.0764], ["V", "2e", 0.1971, 0.25, 0.6963], ["Te", "2e", 0.5694, 0.25, 0.8236], ["Te", "2e", 0.7271, 0.25, 0.4966], ["Te", "2e", 0.9418, 0.25, 0.1697]], "relaxed_in": "r²SCAN+rVV10", "starting_structure": "a calculated one from the Alexandria database"}, "values": {"log_moment_slope_with_log_volume": 1.03, "hydrostatic_bulk_modulus_GPa": 26.3}, "ground_state": {"method": "r²SCAN+rVV10", "program": "dft", "energy_above_hull_meV_per_atom": 86, "magnetic_order": "antiferromagnetic", "kind_of_order_is_decided_in_this_method": false}, "notes_on_the_results": {"notes": ["With 2% less and more volume (steps of 0.02 in ln V), and the shape and atoms relaxed, in the same magnetic order, the pressure changes by +0.57 and −0.48 GPa, which is a bulk modulus of 26.3 GPa. Each 1% of volume changes a by 0.59%, b by 0.14% and c by 0.43%, and the angles too.", "The integral of the spin density's size, which is 0.91 μB per atom, changes by −2.21% when squeezed and by +1.89% when stretched, so d ln m/d ln V is 1.03.", "Its elastic constants didn't settle whether the structure is mechanically stable, and these results are for it with its symmetry kept.", "The remaining notes are on the crystal's structure and ground state.", "The magnetic order is undecided, since the lowest states are too close to rank with confidence."]}, "run_times": {"this_property": ["r²SCAN+rVV10 relaxation in a fixed cell, 9 runs (24 atoms, 168 k-points, spin-polarised): from 92 s (2 steps) to 3.8 min (4 steps) on 16 vCPUs (Intel Xeon), summing to 25 min."]}}